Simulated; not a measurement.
{"formula": "La5AlGe2", "space_group": "I4/mcm", "property": "a calculation that gave no result", "of": {"calculation": "the spins' linear response", "settings": {"transition": "Curie", "functional": "r2SCAN"}}, "method": {"name": "the spins' linear response, for the crystal as relaxed in r²SCAN", "program": "dft"}, "caution": "The crystal's structure or ground state is in some doubt; see the notes after the results.", "structure": {"cell": {"a": 8.179, "c": 14.369}, "sites": [["La", "4c", 0, 0, 0], ["La", "16l", 0.1766, 0.6766, 0.1449], ["Al", "4a", 0, 0, 0.25], ["Ge", "8h", 0.3792, 0.8792, 0]], "relaxed_in": "r²SCAN", "starting_structure": "a calculated one from the Alexandria database"}, "ground_state": {"method": "r²SCAN", "program": "dft", "energy_above_hull_meV_per_atom": 48, "magnetic_order": "ferromagnetic", "kind_of_order_is_decided_in_this_method": false}, "notes_on_the_results": {"notes": ["The calculation in r²SCAN gave no ordering temperature. The response couldn't be completed, as happens where a moment dies on the finer mesh or the state is unstable, so there are no values.", "The remaining notes are on the crystal's structure and ground state.", "The magnetic order is undecided, since a rougher run with opposed spins, which are slight within the atomic spheres, ended near or below parallel spins and wasn't followed up. DFT often gives a metal weak moments that the real one lacks, so this one's may not be real."]}, "run_times": {"this_calculation": ["r²SCAN single point (16 atoms, 32 k-points, spin-polarised, light settings): 32 s on 4 vCPUs (AMD EPYC).", "r²SCAN single point with exchange couplings, stopped by an error (16 atoms, 6×6×6 k-mesh, spin-polarised): 2.0 min on 16 vCPUs (AMD EPYC).", "Together these used 35 vCPU-minutes."]}}